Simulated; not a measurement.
{"formula": "Fe2Co3Pt", "space_group": "P-1", "property": "electric field gradients and quadrupole couplings", "method": {"name": "r²SCAN", "program": "dft", "known_error": "These runs use the DFT code's usual PAW data, as the ground state did."}, "notes": ["The gradients are for atoms at rest. Vzz is the tensor's principal value of largest size. A coupling is the size of eQVzz/h, for the isotope's tabulated quadrupole moment Q (Stone, IAEA, INDC(NDS)-0833, 2021). A site's number counts its element's sites in the structure's order.", "Spin–orbit coupling is left out, which can move the gradients at and beside Pt. In our tests it moved some heavy elements' by next to nothing, and Bi's in Bi₂Se₃ by over half.", "We haven't compared a gradient at Pt with measurement, so the known error doesn't cover it.", "The gradients are those of the magnetic state, whose order, uneven filling of the orbitals or slight distortion can give a site a gradient or an asymmetry that the structure's symmetry forbids. Where it makes a site's atoms differ, the largest is given. An NQR line leaves out the hyperfine field of that order, which would split it.", "The remaining notes are on the crystal's structure and ground state.", "r²SCAN puts the magnetic metals Cr, Fe and Co too low in energy beside many of their compounds, so one that has been made can seem unstable, most of all where that element is among its competing phases.", "r²SCAN can give a metal moments that are too large, or that the real one lacks, and can choose the wrong order."], "caution": "Some of these results are doubtful; see the notes after them.", "values": {"sites": {"Fe1": {"Vzz_1e21_V_per_m2": 1.26, "asymmetry": 0.6}, "Fe2": {"Vzz_1e21_V_per_m2": -1.66, "asymmetry": 0.52}, "Co1": {"Vzz_1e21_V_per_m2": -1.39, "asymmetry": 0.81, "isotope": "59Co", "quadrupole_coupling_size_MHz": 14.1, "highest_NQR_line_MHz": 2.8}, "Co2": {"Vzz_1e21_V_per_m2": 1.63, "asymmetry": 0.8, "isotope": "59Co", "quadrupole_coupling_size_MHz": 16.6, "highest_NQR_line_MHz": 3.31}, "Co3": {"Vzz_1e21_V_per_m2": -2.31, "asymmetry": 0.33, "isotope": "59Co", "quadrupole_coupling_size_MHz": 23.4, "highest_NQR_line_MHz": 4.96}, "Pt": {"Vzz_1e21_V_per_m2": 2.06, "asymmetry": 0.75, "Vzz_axis": "at 50° to its shortest bond (to Co)"}}}, "structure": {"cell": {"a": 5.121, "b": 5.141, "c": 5.851, "alpha": 77.1, "beta": 76.1, "gamma": 88.17}, "sites": [["Fe", "2i", 0.0886, 0.0824, 0.1687], ["Fe", "2i", 0.0937, 0.5841, 0.1629], ["Co", "2i", 0.2598, 0.753, 0.5008], ["Co", "2i", 0.4102, 0.4184, 0.8351], ["Co", "2i", 0.413, 0.918, 0.8389], ["Pt", "2i", 0.249, 0.2522, 0.5009]], "relaxed_in": "r²SCAN", "starting_structure": "a calculated one from the Alexandria database"}, "ground_state": {"method": "r²SCAN", "program": "dft", "energy_above_hull_meV_per_atom": 128, "magnetic_order": "ferromagnetic"}, "notes_on_the_results": {"notes": ["By Löwdin's projections in the DFT code, Pt's d orbitals hold 9.07 electrons, and dxy + dx²−y² − (dxz + dyz)/2 − dz² is 0.00, with z along the axis of Vzz. These counts move charge from anions to cations, so they compare only between sites with like neighbours, and to about 0.03 electron. A positive imbalance makes Vzz more positive, but uneven p orbitals, which aren't counted, often outweigh it.", "The gradient at Pt is what is left of large parts that cancel.", "At Fe1, Fe2, Co1, Co2 and Co3, a coarser mesh of k-points may change the gradient by up to a quarter, or by 0.04 × 10²¹ V/m² where it is small.", "Where the asymmetry is near 1, Vzz's sign and axis say little."]}, "run_times": {"this_property": ["r²SCAN single point with electric field gradients (12 atoms, 1,352 k-points, spin-polarised): 7.3 min on 16 vCPUs (Intel Xeon).", "r²SCAN single point with electric field gradients on a coarser k-mesh as a check (12 atoms, 672 k-points, spin-polarised): 3.7 min on 16 vCPUs (Intel Xeon).", "r²SCAN single point (12 atoms, 672 k-points, spin-polarised): 3.7 min on 16 vCPUs (Intel Xeon).", "Together these used 3.9 vCPU-hours."]}}